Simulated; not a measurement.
{"formula": "SrCuO2", "space_group": "P4/mmm", "property": "magnetic ordering temperature, exchange couplings and magnons", "method": {"name": "r²SCAN linear response, with a classical Monte Carlo", "program": "The DFT code and UppASD 6.0.2"}, "notes": ["These values belong to the calculated collinear order, which may well not be the real one, and another order would have others.", "The spins are turned slightly, with all the electrons free to relax, and the energy is mapped on E = −Σ J e·e over pairs of unit vectors, so a positive J favours parallel spins.", "The model leaves out anisotropy, which can hold a collinear order against a small gain.", "The Curie–Weiss temperature is much rougher than an ordering temperature, and can have the wrong sign where couplings compete.", "A coupling's neighbours are the number of such pairs that an atom of its first site has, on average.", "The remaining notes are on the crystal's structure and ground state.", "Without a U, r²SCAN can turn an insulating oxide or halide with moments into a metal.", "r²SCAN can give a metal moments that are too large, or that the real one lacks, and can choose the wrong order."], "caution": "Some of these results are doubtful; see the notes after them.", "values": {"neel_temperature_K": null, "mean_field_temperature_K": null, "curie_weiss_temperature_K": -383, "model_keeps_the_order": false, "magnon_bandwidth_meV": null, "mean_spins_with_what_they_induce_μB": {"Cu": 0.56}, "chief_couplings": [{"pair": "Cu–Cu", "distance_Å": 3.45, "neighbours": 1, "spins": "parallel", "J_meV": -1.8}, {"pair": "Cu–Cu", "distance_Å": 3.45, "neighbours": 1, "spins": "opposed", "J_meV": -0.7}, {"pair": "Cu–Cu", "distance_Å": 3.91, "neighbours": 4, "spins": "opposed", "J_meV": -19.3}, {"pair": "Cu–Cu", "distance_Å": 5.52, "neighbours": 4, "spins": "parallel", "J_meV": 7.6}, {"pair": "Cu–Cu", "distance_Å": 7.81, "neighbours": 4, "spins": "parallel", "J_meV": -10.8}, {"pair": "Cu–Cu", "distance_Å": 8.74, "neighbours": 8, "spins": "opposed", "J_meV": -2.1}, {"pair": "Cu–Cu", "distance_Å": 11.06, "neighbours": 4, "spins": "parallel", "J_meV": 3.9}, {"pair": "Cu–Cu", "distance_Å": 11.06, "neighbours": 8, "spins": "half opposed", "J_meV": 0.0}]}, "structure": {"cell": {"a": 3.907, "c": 3.448}, "sites": [["Sr", "1a", 0, 0, 0], ["Cu", "1d", 0.5, 0.5, 0.5], ["O", "2e", 0, 0.5, 0.5]], "relaxed_in": "r²SCAN", "starting_structure": "a calculated one from the Open Quantum Materials Database"}, "ground_state": {"method": "r²SCAN", "program": "dft", "energy_above_hull_meV_per_atom": 9, "magnetic_order": "antiferromagnetic"}, "notes_on_the_results": {"notes": ["The state that began with all its spins parallel has lost its moments, and lies 29 meV per spin above this order in r²SCAN, which is far less than parallel spins do in the model. So its spins don't follow the model, and none of these values can be relied on.", "In this calculation it is an insulator, with a gap of 0.30 eV. That is judged on a k-mesh, between whose points so narrow a gap may close.", "All of one atom's couplings add up to: Cu +85.7 meV. In such a sum each counts as positive where it favours this order. The model fades them out between 7 and 14 Å, and each sum is of the faded ones, though the chief couplings are given whole. In the model, parallel spins lie 92 meV per spin above this order, with the structure held.", "Cooled in UppASD, the model ends in another collinear order, 1.5 meV per spin below this order. That gain is 3.4% of the cooled state's energy. In that state the Cu–Cu pairs at 3.45 Å that are parallel in this order have a mean cosine of −1.00, and the Cu–Cu pairs at 8.54 Å that are parallel in this order have a mean cosine of −1.00.", "In a classical Monte Carlo (UppASD) the cooled state orders at 190 K, against 344 K in mean field. Since that state isn't the collinear order that was calculated, neither of its temperatures is given as a value. In one direction its order has next to no stiffness, since its layers or chains are hardly coupled or since couplings cancel, and a lone layer or chain of such spins never quite orders. So the Monte Carlo's figure is only an estimate: the temperature at which the order spreads across the finite sample that was simulated, or across one of its layers. Whether and where the real crystal orders would depend on its anisotropy and on quantum fluctuations, which are left out.", "The response is on a k-mesh of 147 points, with a smearing of 0.05 eV.", "The remaining notes are on the crystal's structure and ground state.", "The crystal lies 9 meV per atom above another structure of this formula, one from the Materials Project in space group Cmcm."]}, "run_times": {"this_property": ["r²SCAN single point (16 atoms, 75 k-points, spin-polarised, light settings): 9 s on 4 vCPUs (AMD EPYC).", "r²SCAN single point with exchange couplings (16 atoms, 147 k-points, spin-polarised): 4.7 min on 16 vCPUs (Intel Xeon).", "UppASD, classical Heisenberg Monte Carlo temperature scan with the model's ground state (4 spins and 424 couplings per cell, supercells of some thousands of spins): 4.7 min on 2 vCPUs (AMD EPYC).", "Together these used 84 vCPU-minutes."]}}